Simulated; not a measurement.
{"formula": "La2GeS5", "space_group": "Pbam", "property": "optical response and colour of a metal", "method": {"name": "r²SCAN", "program": "dft", "known_error": "In our tests on 21 metals, its reflectance near 633 nm missed the measured one by 4 percentage points in the median, but by 19 to 28 in copper, TiN and AuAl₂, and in an earlier test by 38 in VN."}, "notes": ["The spectrum is that of independent particles, without local fields or spin–orbit coupling. The free electrons' damping isn't calculated, but taken as 0.1 eV. The transitions between bands are smeared by 0.1 eV, and their lifetimes, which would smooth peaks and dips, are left out.", "A reflectance is a flat surface's at normal incidence, and the colour is that of its mirror reflection in daylight. They and ε are means over polarisations. The film is free-standing and has that mean ε, and the sunlight is AM1.5G. The sphere is far smaller than the wavelength, and a value for a range is a mean over photon energy. The dip is the lowest clear local minimum from 390 to 750 nm, and its place is only rough.", "r²SCAN misplaces the f levels of La, so the transitions from or to them are unreliable."], "caution": "Some of these results are doubtful; see the notes after them.", "values": {"unscreened_plasma_energy_of_free_electrons_eV": null, "polarisation_of_plasmon_and_onset": "none, as they are those of the mean ε", "lowest_plasmon_eV": null, "interband_onset_eV": null, "reflectance_percent": {"450 nm": 29, "550 nm": 27, "633 nm": 28, "650 nm": 29}, "permittivity_at_633_nm": {"ε1": 8.3, "ε2": 4.8}, "dip_in_reflectance": {"wavelength_nm": 570, "reflectance_percent": 26}, "interband_ε2": {"0.5 eV": 3.9, "0.75 eV": 3.7, "1 eV": 5.1, "1.25 eV": 4.6, "1.5 eV": 4.0, "2 eV": 4.6, "3 eV": 5.0, "5 eV": 10}, "colour_CIELAB": {"L*": 59, "a*": 2, "b*": -2, "C*": 3}, "sunlight_absorbed_by_an_opaque_piece_percent": 71, "daylight_through_a_10_nm_film_percent": 61, "width_of_hyperbolic_range_eV": 0.0, "absorption_of_a_small_sphere_in_water_um2_per_um3": {"400 to 700 nm": 6.1, "700 to 1350 nm": 3.2}, "mean_interband_ε2_from_800_to_2500_nm": 4.3}, "structure": {"cell": {"a": 8.007, "b": 11.087, "c": 3.938}, "sites": [["La", "4g", 0.0925, 0.3294, 0], ["Ge", "2b", 0, 0, 0.5], ["S", "2d", 0, 0.5, 0.5], ["S", "4g", 0.1824, 0.0607, 0], ["S", "4h", 0.1249, 0.8031, 0.5]], "relaxed_in": "r²SCAN", "starting_structure": "a guess, made by putting other elements into another crystal's structure, and relaxing or resizing it with learned potentials"}, "ground_state": {"method": "r²SCAN", "program": "dft", "energy_above_hull_meV_per_atom": 120, "magnetic_order": "none"}, "notes_on_the_results": {"notes": ["In this method it is a semimetal, whose few free carriers depend on how the Fermi level is smeared. Their plasma energy comes out about 0.6 eV (0.7 along a, 0.4 along b and 0.5 along c), which is too rough to count as a value, and the plasmon gets none either.", "Up to 8 eV, the mean ε₂ of the transitions between bands has local peaks of 5.1 at 1.1 eV, 5.1 at 1.9 eV and 11 at 5.4 eV. It is already over 1 at 0.3 eV, the lowest energy that is looked at, so no onset is given.", "At 633 nm, depending on the polarisation, it reflects 30% along a, 28% along b and 27% along c, a contrast of 4 points by the unrounded values.", "The absorption of a small sphere of it in water has no strong, clear peak between 0.5 and 5 eV, but rises to 29 μm² per μm³ by 5 eV. The sphere's plasmon needs ε₁ near −3.5 and a small ε₂.", "From 6.41 eV to 6.66 eV, ε₁ is negative for one polarisation and positive for another. But to count as hyperbolic it has to be larger in size than ε₂ in both, and no such range is 0.05 eV wide. Within that stretch it comes nearest at 6.48 eV, where ε is 0.66 + 9.1i along a, −0.85 + 11i along b and −0.41 + 11i along c.", "The remaining notes are on the crystal's structure and ground state.", "The crystal lies 120 meV per atom above another structure of this formula, a measured one (COD 2107098) in space group P2_1/c.", "The ground state's bands, in r²SCAN, touch or overlap only slightly, and that functional can close a real gap."]}, "run_times": {"this_property": ["r²SCAN single point with independent-particle optics (16 atoms, 168 k-points, 84-point k-mesh for the optics, 214 bands, k·p interpolation between the k-points): 76 s on 4 vCPUs (AMD EPYC)."]}}